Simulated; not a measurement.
{"formula": "HfAg3Zn12", "space_group": "P4/mmm", "property": "electric field gradients and quadrupole couplings", "method": {"name": "r²SCAN", "program": "dft", "known_error": "In our tests on 74 crystals, 83 quadrupole couplings of various elements lay typically 10% from the measured ones, and within 25% four times in five, though small ones can be far off."}, "notes": ["Spin–orbit coupling is left out, which can move the gradients at and beside Hf. In our tests it moved some heavy elements' by next to nothing, and Bi's in Bi₂Se₃ by over half."], "caution": "Some of these results are doubtful; see the notes after them.", "structure": {"cell": {"a": 4.083, "c": 14.535}, "sites": [["Hf", "1a", 0, 0, 0], ["Ag", "1b", 0, 0, 0.5], ["Ag", "2g", 0, 0, 0.2511], ["Zn", "1c", 0.5, 0.5, 0], ["Zn", "1d", 0.5, 0.5, 0.5], ["Zn", "2h", 0.5, 0.5, 0.26], ["Zn", "4i", 0, 0.5, 0.1316], ["Zn", "4i", 0, 0.5, 0.3774]], "relaxed_in": "r²SCAN", "starting_structure": "a calculated one from the Alexandria database"}, "values": {"sites": null}, "ground_state": {"method": "r²SCAN", "program": "dft", "energy_above_hull_meV_per_atom": 51, "magnetic_order": "none"}, "notes_on_the_results": {"notes": ["The gradients are for atoms at rest. Vzz is the tensor's principal value of largest size, in 10²¹ V/m², and η its asymmetry. C_Q is the size of eQVzz/h, for ⁶⁷Zn, which has spin 5/2 and Q = +122 mb (Stone, IAEA, INDC(NDS)-0833, 2021). A site's number counts its element's sites in the structure's order. None is given as a value, since a gradient at Zn didn't settle.", "At Zn1, Vzz = +5.53 along c and η = 0, so ⁶⁷Zn has C_Q = 16.3 MHz and its highest NQR line at 4.89 MHz.", "The gradient at Zn2 didn't settle, since its Vzz of about 0.00 changes by 0.06 on a coarser mesh of k-points.", "At Zn3, Vzz = +2.29 along c and η = 0, so ⁶⁷Zn has C_Q = 6.76 MHz and its highest NQR line at 2.03 MHz.", "At Zn4, Vzz = −2.15 at right angles to c and η = 0.81, so ⁶⁷Zn has C_Q = 6.35 MHz and its highest NQR line at 1.73 MHz.", "At Zn5, Vzz = +0.43 along c and η = 0.77, so ⁶⁷Zn has C_Q = 1.26 MHz and its highest NQR line at 0.347 MHz. A coarser mesh of k-points changes it by 9%.", "Vzz at other sites: Hf +5.68, Ag1 +2.74, Ag2 −0.64.", "At another element's site that isn't called unsure, a coarser mesh of k-points may change the gradient by up to a quarter, or by 0.04 × 10²¹ V/m² where it is small."]}, "run_times": {"this_property": ["r²SCAN single point with electric field gradients (16 atoms, 726 k-points): 19 s on 16 vCPUs (Intel Xeon).", "r²SCAN single point with electric field gradients (16 atoms, 392 k-points): 48 s on 4 vCPUs (Intel Xeon).", "Together these used 8.3 vCPU-minutes."]}}